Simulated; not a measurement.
{"material": "amorphous SiO₂/largely crystalline HfO₂ with an oxide layer of 75% Po and 25% Ra", "family": "dipole layers between amorphous silica and largely crystalline hafnia", "design": {"dopant": "Ra", "codopant": "Po", "share": 75}, "added_cations_1e14_per_cm2": {"Po": 5.44, "Ra": 1.81}, "method": "Learned potentials made this structure. NEP89 quenched the two films, and PET-MAD relaxed them, and then, with every mass set to 25 u, melted the middle of the stack at 5000 K, held it at 3200 K for 4.5 ps, cooled it to 1400 K in 9 ps and then to 100 K, and relaxed it. r²SCAN at 500 eV (PAW, Γ point, dipole correction) then relaxed it for up to 12 steps, towards 0.12 eV/Å. Atoms tagged 0 stayed where the potentials put them, and those tagged 2 moved as one body. The undoped stacks' and crystalline oxides' values were calculated beforehand in the DFT code, with the same PAW files. A threshold shift is the vacuum step of a blank, which is the same stack with a layer of HfO₂, less this stack's.", "check_against_measurements": "This method missed its check: for six elements, differences between mean shifts were 0.32 V off, where 0.25 was allowed and predicting no change gives 0.44. That supports a large change's direction, and not its size. The other quantities are unchecked. No measured shift was compared for Po. No measured shift was compared for Ra.", "limits": "There is no silicon channel, gate metal or fixed charge, and the layer was put at the interface by hand. The potentials have no explicit long-range electrostatics. PET-MAD's energies favour large dipoles more than r²SCAN's do, so it probably exaggerates differences between layers. The slab's free faces can set its gap. The melt's height is fixed by an assumed volume for each oxide, which the added thickness mostly repeats.", "note": "This is one small glass. Its step scatters from glass to glass by 0.6 to 1.2 V, depending on the layer, so only the mean of many is a prediction. A state's shares are as the DFT code divides it among the atoms, and another division would give other shares.", "zero_of_the_shifts": "The blank only adds HfO₂ to HfO₂, which should shift nothing, yet its vacuum step lies 0.26 ± 0.05 V from that of the stack with no layer, for an unknown cause. So the zero of these shifts is unsure by about that much, and those from the blank were mostly more negative than the measured ones.", "threshold_shift_of_all_cells_V": {"mean": -1.266, "standard_error": 0.074, "cells": 126, "mean_from_the_stack_with_no_layer": -0.997}, "left_out_of_the_mean_because": "the gap was under 0.2 eV", "r2SCAN": {"vacuum_step_hafnia_less_silica_eV": 0.996, "slab_gap_eV": 0.01, "highest_filled_state_shares": {"O": 0.93, "Si": 0.0, "Hf": 0.03, "Po": 0.03, "Ra": 0.0}, "lowest_empty_state_shares": {"O": 0.47, "Si": 0.02, "Hf": 0.01, "Po": 0.5, "Ra": 0.0}, "threshold_shift_V": -2.291, "largest_force_left_eV_per_angstrom": 0.111, "dopants": {"Po": {"effective_coordination_number": 3.21, "oxygen_bond_angstrom": 2.044, "share_of_its_oxygens_on_Si": 0.35, "share_of_its_oxygens_on_Hf": 0.65}, "Ra": {"effective_coordination_number": 6.84, "oxygen_bond_angstrom": 2.858, "share_of_its_oxygens_on_Si": 0.0, "share_of_its_oxygens_on_Hf": 1.0}}, "Si_O_Si_bridges": 39, "oxygens_on_one_Si": 18, "O_O_bonds": 0}, "structure_from_the_learned_potentials": {"cell_angstrom": [10.5, 10.5, 30.0], "elements": "O O Si O O O O Si O O O Si O O O Si O Si Si O O O O O O O Si O Si Si O O O Si O O Si O Si O Si O O O O Si O O Si O Si O O O O Si O O Si O O Si Si O O Si Si O Si Si O O O O Hf O O O O O O O O O Hf Hf O Hf Hf O O Hf O Hf O O O Hf O Hf Hf O O O O O O Hf Hf O O O Hf Hf O O Hf O Hf O O Hf O O O Hf O O O O Hf Hf O Hf O O O Hf O O O O Hf Hf O O Po O O O Po O O O Ra O Po O Po O O Ra O O Po Po", "tags": "1000100110000110010010110010011010101111100110011111001110000100111100112212111222122212111221121121212122212211121212112222122111122211211121211111111111111111111111", "positions_angstrom": [[6.403, 8.442, 10.094], [10.329, 9.98, 5.606], [3.38, 1.358, 6.31], [6.757, 5.049, 8.503], [0.942, 9.339, 9.998], [6.169, 8.656, 5.806], [4.841, 9.188, 7.988], [10.433, 7.602, 13.507], [5.639, 0.4, 15.148], [3.032, 5.545, 5.381], [8.821, 7.913, 5.682], [7.364, 7.682, 6.35], [7.902, 3.769, 6.534], [8.704, 7.17, 10.268], [4.229, 8.712, 14.581], [0.332, 0.782, 6.425], [10.494, 8.426, 7.715], [3.632, 2.426, 9.307], [10.331, 9.633, 8.804], [9.469, 2.91, 8.53], [10.259, 2.319, 10.752], [4.723, 3.605, 9.13], [8.372, 2.377, 12.765], [6.257, 1.137, 12.01], [10.488, 4.592, 6.826], [1.016, 7.548, 5.416], [10.099, 3.645, 9.83], [3.54, 8.05, 6.044], [9.413, 3.357, 6.97], [6.106, 5.427, 12.416], [5.622, 5.42, 10.848], [0.295, 0.471, 8.028], [6.105, 3.826, 12.86], [10.304, 8.426, 6.084], [7.219, 6.012, 15.575], [1.853, 0.997, 5.989], [4.761, 0.592, 11.649], [6.938, 3.158, 10.498], [6.965, 2.669, 12.07], [6.103, 1.793, 17.554], [4.233, 10.368, 14.63], [9.912, 2.078, 6.102], [6.963, 6.157, 6.046], [0.882, 2.182, 13.166], [0.759, 4.736, 9.297], [3.625, 4.202, 6.147], [1.872, 6.428, 7.547], [10.093, 9.066, 12.868], [7.855, 8.241, 9.429], [3.769, 7.568, 9.557], [6.036, 4.302, 9.756], [2.946, 0.517, 15.391], [3.558, 1.579, 7.916], [3.666, 2.724, 5.458], [7.134, 2.034, 20.389], [4.892, 8.748, 9.551], [9.222, 7.152, 14.44], [4.324, 0.111, 5.842], [2.386, 6.914, 6.063], [5.187, 4.408, 6.515], [7.48, 7.823, 7.949], [8.962, 6.06, 11.429], [4.714, 9.126, 6.387], [2.556, 3.998, 7.371], [4.496, 9.833, 10.677], [3.497, 5.433, 16.78], [8.85, 5.923, 15.454], [2.11, 2.686, 9.829], [6.7, 4.818, 6.892], [1.29, 4.928, 7.783], [9.203, 4.647, 10.71], [8.802, 9.597, 9.385], [6.398, 5.791, 24.554], [1.148, 8.545, 22.794], [7.308, 0.404, 16.446], [1.14, 5.817, 22.602], [0.941, 4.183, 18.781], [3.953, 0.393, 13.023], [2.779, 7.654, 12.12], [4.652, 8.547, 22.782], [4.651, 0.572, 22.597], [6.398, 0.541, 24.55], [9.675, 2.008, 19.636], [2.896, 5.792, 24.548], [9.901, 9.665, 23.091], [8.146, 1.828, 24.187], [2.84, 4.58, 20.9], [8.147, 7.076, 24.184], [1.004, 5.462, 20.362], [8.626, 0.273, 14.576], [10.153, 6.676, 19.453], [4.648, 1.829, 24.181], [4.647, 3.295, 22.792], [5.634, 0.903, 19.403], [6.599, 9.936, 20.82], [9.898, 8.229, 24.619], [6.936, 8.887, 16.33], [8.076, 3.678, 20.015], [6.396, 8.232, 24.606], [3.678, 8.312, 19.765], [4.648, 7.082, 24.176], [8.498, 3.553, 17.839], [6.396, 2.982, 24.615], [6.535, 4.578, 21.058], [1.144, 3.292, 22.791], [9.895, 5.788, 24.554], [8.154, 8.542, 22.794], [3.166, 6.858, 14.044], [9.893, 4.411, 23.084], [9.895, 2.98, 24.612], [7.508, 2.425, 15.501], [4.141, 5.219, 18.204], [6.125, 7.669, 15.093], [2.894, 4.413, 23.084], [9.747, 9.636, 20.964], [2.901, 8.231, 24.605], [10.39, 2.748, 17.914], [9.901, 0.539, 24.563], [9.274, 2.518, 14.63], [0.72, 8.977, 17.399], [2.895, 2.981, 24.611], [2.901, 9.664, 23.08], [8.153, 0.566, 22.606], [4.649, 5.816, 22.599], [0.768, 2.793, 15.646], [1.146, 1.828, 24.183], [2.902, 0.54, 24.548], [2.527, 4.988, 13.795], [1.313, 7.617, 14.298], [9.471, 1.259, 16.564], [8.435, 0.408, 20.364], [6.398, 4.413, 23.086], [8.144, 3.288, 22.791], [1.145, 7.078, 24.183], [9.79, 4.452, 20.951], [4.376, 6.438, 15.78], [8.145, 5.816, 22.602], [0.661, 7.042, 17.764], [3.556, 3.884, 16.196], [2.864, 9.519, 21.017], [1.143, 0.57, 22.602], [4.551, 2.544, 19.762], [6.404, 9.664, 23.08], [4.74, 4.785, 20.068], [6.942, 8.562, 13.439], [7.618, 0.034, 18.493], [6.55, 3.738, 16.927], [5.005, 6.895, 20.11], [4.116, 1.749, 10.731], [6.599, 4.631, 18.81], [2.552, 3.094, 14.609], [7.679, 5.914, 12.384], [9.574, 6.245, 16.836], [2.147, 7.051, 19.298], [7.664, 7.446, 20.13], [5.182, 6.381, 13.301], [0.864, 0.103, 16.209], [9.241, 4.478, 14.817], [1.413, 1.399, 11.397], [1.31, 1.201, 17.822], [2.031, 6.073, 16.641], [2.137, 1.512, 20.357], [4.443, 9.884, 18.797], [10.346, 6.56, 12.176], [8.184, 9.974, 12.812], [1.902, 7.422, 10.407]]}, "structure_after_r2SCAN": {"cell_angstrom": [10.5, 10.5, 30.0], "elements": "O O Si O O O O Si O O O Si O O O Si O Si Si O O O O O O O Si O Si Si O O O Si O O Si O Si O Si O O O O Si O O Si O Si O O O O Si O O Si O O Si Si O O Si Si O Si Si O O O O Hf O O O O O O O O O Hf Hf O Hf Hf O O Hf O Hf O O O Hf O Hf Hf O O O O O O Hf Hf O O O Hf Hf O O Hf O Hf O O Hf O O O Hf O O O O Hf Hf O Hf O O O Hf O O O O Hf Hf O O Po O O O Po O O O Ra O Po O Po O O Ra O O Po Po", "tags": "1000100110000110010010110010011010101111100110011111001110000100111100112212111222122212111221121121212122212211121212112222122111122211211121211111111111111111111111", "positions_angstrom": [[6.349, 8.609, 10.062], [10.329, 9.98, 5.606], [3.38, 1.358, 6.31], [6.757, 5.049, 8.503], [0.92, 9.263, 9.991], [6.169, 8.656, 5.806], [4.841, 9.188, 7.988], [10.3, 7.7, 13.422], [5.526, 0.514, 15.067], [3.032, 5.545, 5.381], [8.821, 7.913, 5.682], [7.364, 7.682, 6.35], [7.902, 3.769, 6.534], [8.617, 7.395, 10.356], [4.14, 8.766, 14.619], [0.332, 0.782, 6.425], [10.494, 8.426, 7.715], [3.55, 2.468, 9.299], [10.331, 9.633, 8.804], [9.469, 2.91, 8.53], [10.283, 2.846, 11.038], [4.723, 3.605, 9.13], [8.225, 2.331, 12.722], [6.106, 1.166, 12.006], [10.488, 4.592, 6.826], [1.016, 7.548, 5.416], [10.018, 3.814, 9.797], [3.54, 8.05, 6.044], [9.413, 3.357, 6.97], [5.991, 5.472, 12.388], [5.554, 5.462, 10.803], [0.295, 0.471, 8.028], [5.973, 3.866, 12.825], [10.304, 8.426, 6.084], [7.243, 6.076, 15.611], [1.853, 0.997, 5.989], [4.605, 0.646, 11.637], [6.891, 3.178, 10.503], [6.824, 2.682, 12.069], [6.03, 1.944, 17.476], [4.123, 10.425, 14.614], [9.912, 2.078, 6.102], [6.963, 6.157, 6.046], [0.435, 1.799, 13.443], [0.732, 4.841, 9.288], [3.625, 4.202, 6.147], [1.872, 6.428, 7.547], [9.92, 9.12, 12.728], [7.796, 8.374, 9.409], [3.713, 7.609, 9.584], [6.007, 4.322, 9.753], [2.847, 0.566, 15.387], [3.558, 1.579, 7.916], [3.666, 2.724, 5.458], [7.152, 2.247, 20.231], [4.812, 8.807, 9.563], [9.073, 7.268, 14.351], [4.324, 0.111, 5.842], [2.386, 6.914, 6.063], [5.187, 4.408, 6.515], [7.48, 7.823, 7.949], [8.835, 6.164, 11.387], [4.714, 9.126, 6.387], [2.556, 3.998, 7.371], [4.347, 9.908, 10.632], [3.562, 5.536, 16.67], [8.843, 5.951, 15.306], [2.007, 2.674, 9.687], [6.7, 4.818, 6.892], [1.29, 4.928, 7.783], [8.996, 4.893, 10.417], [8.776, 9.696, 9.299], [6.405, 6.032, 24.442], [1.155, 8.786, 22.682], [7.211, 0.524, 16.365], [1.147, 6.058, 22.49], [0.948, 4.428, 18.602], [3.803, 0.398, 13.004], [2.699, 7.736, 12.158], [4.659, 8.787, 22.67], [4.658, 0.812, 22.485], [6.406, 0.781, 24.438], [9.681, 2.241, 19.509], [2.903, 6.033, 24.436], [9.908, 9.905, 22.979], [8.153, 2.068, 24.075], [2.828, 4.798, 20.801], [8.154, 7.317, 24.072], [0.998, 5.663, 20.222], [8.503, 0.261, 14.57], [10.182, 6.865, 19.235], [4.655, 2.07, 24.069], [4.654, 3.536, 22.68], [5.607, 1.089, 19.353], [6.584, 10.185, 20.726], [9.905, 8.47, 24.507], [6.845, 9.001, 16.221], [8.07, 3.893, 19.885], [6.403, 8.473, 24.494], [3.685, 8.51, 19.619], [4.655, 7.322, 24.064], [8.486, 3.738, 17.676], [6.403, 3.222, 24.503], [6.557, 4.8, 20.948], [1.151, 3.533, 22.679], [9.902, 6.028, 24.442], [8.161, 8.782, 22.682], [3.028, 6.963, 14.167], [9.9, 4.652, 22.972], [9.902, 3.22, 24.5], [7.403, 2.521, 15.39], [4.044, 5.273, 18.127], [6.121, 7.718, 15.022], [2.902, 4.654, 22.972], [9.75, 9.86, 20.856], [2.908, 8.472, 24.493], [10.387, 2.959, 17.77], [9.908, 0.78, 24.451], [9.217, 2.594, 14.544], [0.593, 9.067, 17.194], [2.902, 3.222, 24.499], [2.908, 9.905, 22.968], [8.161, 0.806, 22.494], [4.656, 6.057, 22.487], [0.66, 3.287, 15.641], [1.153, 2.069, 24.071], [2.91, 0.781, 24.436], [2.375, 5.103, 13.681], [1.169, 7.77, 14.228], [9.467, 1.463, 16.392], [8.448, 0.614, 20.225], [6.405, 4.654, 22.974], [8.152, 3.529, 22.679], [1.152, 7.319, 24.071], [9.791, 4.706, 20.828], [4.54, 6.457, 15.73], [8.152, 6.057, 22.49], [0.7, 7.147, 17.578], [3.553, 3.991, 16.04], [2.885, 9.685, 20.899], [1.15, 0.81, 22.49], [4.566, 2.749, 19.715], [6.412, 9.905, 22.968], [4.743, 4.933, 19.986], [6.814, 8.647, 13.321], [7.643, 0.208, 18.362], [6.521, 3.85, 16.824], [4.973, 7.058, 19.968], [4.021, 1.837, 10.743], [6.559, 4.761, 18.675], [2.368, 3.292, 14.583], [7.571, 5.94, 12.349], [9.79, 6.156, 16.564], [2.187, 7.234, 19.05], [7.702, 7.597, 20.129], [5.076, 6.428, 13.266], [0.79, 0.217, 16.086], [9.104, 4.57, 14.504], [1.259, 1.602, 11.552], [1.267, 1.369, 17.639], [2.2, 6.339, 16.275], [2.097, 1.752, 20.235], [4.44, 10.086, 18.659], [10.244, 6.58, 12.145], [8.07, 10.067, 12.791], [1.879, 7.421, 10.461]]}, "run_times": ["melt and quench of 2 cells with the learned potential PET-MAD, 64 runs (166 atoms): 2,063 to 6,003 s each on 4 vCPUs (AMD EPYC, Intel Xeon).", "r²SCAN relaxation, 128 runs (166 atoms): 557 to 3,109 s each on 16 vCPUs (AMD EPYC, Intel Xeon).", "HSE06 single point, 4 runs (166 atoms): 847 to 1,569 s each on 16 vCPUs (AMD EPYC, Intel Xeon)."]}